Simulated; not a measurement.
{"material": "amorphous Hf₅₂Nb₂₂Ti₁₅Al₁₁ oxide", "family": "amorphous high-κ oxides", "design": {"base": "Hf", "second": "Nb", "second_percent": 22, "third": "Al", "third_percent": 11, "fourth": "Ti", "fourth_percent": 15, "nitrogen": 0}, "nominal_atomic_percent": {"Al": 3.6, "Hf": 17.02, "Nb": 7.2, "O": 67.27, "Ti": 4.91}, "method": "One cell of this glass, which learned potentials quenched from the melt and DFT then relaxed. One cell's values scatter about the glass's. Springs kept the hot anions from pairing. So fast a quench leaves more disorder than a real glass has, and the composition may really crystallise or unmix. VASP then calculated the cells in r²SCAN+rVV10 at one k-point, without spin. A cell counts as relaxed if no force is over 0.15 eV/Å. A learned potential proposes how the ions follow a strain or a field, and directions in which it slides are pinned. That can leave one cell's modulus a fifth too high. The moduli are Voigt's averages, an upper bound. Neighbours are counted within 1.32 times the cation's usual distance to its three nearest anions, and their means are over the cations. The mean bond length averages each kind of bond's median. The formation energy is from the elements' crystals and molecules, whose runs had their own cutoff and k-meshes, with no correction. The electrons' responses are plain r²SCAN's. The spectrum is of independent electrons on a finer mesh, with the empty bands raised by HSE06's shift. Tauc's line is fitted where α is 30,000 to 200,000 per cm, and no gap is given where it ends well below the cells' lowest transitions. The index is at 633 nm, from ε∞ in a finite field, with that spectrum's dispersion.", "check_against_measurements": {"summary": "Against measurements on dense films and bulk glasses of oxides and oxynitrides, this method's mean error, and its root-mean-square error in a change, were: density 1% low and 5% (45 cases); Young's modulus 18% low and 21% (29 cases); index 1% high and 3% (34 cases); dielectric constant κ 3% low and 37% (76 cases); Tauc gap 13% low and 23% (31 cases, and 1 with no value). Over amorphous materials of all sorts, they were 1% high and 2% for 50 bond lengths, and 1% high and 13% for 53 coordination numbers. No formation energy or thermal conductivity was compared.", "properties": {"density": {"bar": "met", "least_change_taken_as_resolved": "12%"}, "Young's modulus": {"bar": "missed, with an error in a change of 21% (23% among films), against a bar of 11% and 64% for predicting no change", "least_change_taken_as_resolved": "26%"}, "refractive index": {"bar": "missed, with an error in a change of 4.1% among films, against a bar of 3.5% and 19% for predicting no change", "least_change_taken_as_resolved": "7%"}, "dielectric constant κ": {"bar": "missed, with an error in a change of 37% (45% among films), against a bar of 15% and 90% for predicting no change", "least_change_taken_as_resolved": "57%"}, "Tauc gap": {"bar": "missed, with an error in a change of 23%, against a bar of 9% and 39% for predicting no change", "least_change_taken_as_resolved": "26%"}, "mean bond length": {"bar": "missed, with an error in a change of 2.7% among films, against a bar of 2% and 22% for predicting no change", "least_change_taken_as_resolved": "4%"}, "mean coordination number": {"bar": "missed, with an error in a change of 13% (15% among films), against a bar of 10% and 69% for predicting no change", "least_change_taken_as_resolved": "17%"}}}, "atoms_in_the_cell": {"Al": 4, "Hf": 17, "Nb": 6, "O": 65, "Ti": 5}, "density_g_per_cm3": 7.201, "youngs_modulus_gpa": 123.641, "mean_coordination": 6.125, "mean_bond_length_angstrom": 2.044, "formation_energy_ev_per_atom": -3.438, "static_dielectric_constant": 19.776, "refractive_index": 2.153, "tauc_gap_ev": 4.38, "bulk_modulus_gpa": 127.802, "shear_modulus_gpa": 46.178, "electronic_dielectric_constant": 4.462, "hse06_gap_between_levels_at_gamma_ev": 4.339, "failures": [], "structure_from_the_learned_potential": {"cubic_cell_side_angstrom": 10.478, "positions_angstrom": {"Al": [[0.554, 8.783, 6.506], [4.3, 10.112, 0.39], [4.817, 3.77, 9.221], [8.327, 0.909, 10.04]], "Hf": [[0.195, 3.105, 5.047], [9.016, 2.832, 2.079], [7.537, 5.044, 3.616], [0.289, 1.299, 7.736], [5.325, 8.591, 5.175], [9.598, 6.914, 1.187], [2.104, 4.645, 2.047], [7.641, 4.424, 10.057], [5.943, 2.164, 4.448], [7.704, 7.796, 9.404], [10.433, 10.37, 2.703], [8.468, 0.472, 5.246], [0.153, 6.046, 4.301], [6.301, 10.356, 7.905], [9.714, 5.718, 7.768], [7.05, 9.725, 2.072], [3.112, 9.535, 8.097]], "Nb": [[3.009, 2.72, 6.788], [0.652, 9.356, 10.237], [2.817, 0.186, 5.053], [4.694, 6.948, 2.126], [2.197, 6.105, 9.562], [3.395, 5.848, 4.969]], "O": [[9.994, 4.96, 5.924], [9.679, 1.593, 3.816], [3.58, 7.615, 8.622], [3.596, 4.405, 6.174], [6.789, 1.294, 6.254], [2.261, 0.797, 7.186], [1.559, 4.458, 4.156], [7.183, 6.454, 5.125], [0.825, 0.476, 0.961], [4.352, 10.089, 4.16], [2.64, 9.566, 10.128], [1.83, 1.9, 4.944], [1.249, 7.426, 10.45], [4.218, 1.779, 5.655], [6.183, 3.957, 8.089], [7.378, 9.845, 9.608], [3.945, 5.253, 8.941], [4.686, 6.815, 6.23], [6.119, 8.217, 8.104], [10.037, 7.687, 5.506], [6.397, 6.153, 9.54], [0.073, 8.686, 1.698], [1.11, 3.144, 6.998], [1.044, 9.104, 8.227], [9.86, 0.396, 9.266], [4.722, 10.435, 9.137], [4.647, 9.807, 6.69], [9.454, 4.182, 3.695], [1.628, 10.144, 3.719], [9.585, 8.374, 9.931], [8.948, 9.485, 3.797], [1.394, 4.767, 10.475], [5.021, 8.642, 1.243], [7.806, 7.986, 1.119], [7.139, 3.099, 2.893], [6.138, 5.861, 2.36], [0.732, 2.986, 1.843], [1.158, 6.146, 8.007], [9.278, 2.148, 6.397], [4.096, 7.509, 3.867], [8.62, 0.527, 1.45], [3.761, 5.188, 3.241], [8.6, 7.28, 7.642], [10.128, 10.287, 6.33], [2.276, 9.068, 6.052], [6.587, 8.431, 3.592], [3.275, 3.387, 0.863], [1.861, 6.741, 5.208], [5.795, 3.459, 0.177], [4.523, 2.552, 3.107], [3.397, 1.037, 1.005], [6.986, 0.62, 3.762], [8.555, 2.647, 0.12], [0.694, 6.078, 2.304], [8.453, 4.838, 1.488], [8.677, 4.023, 8.244], [9.046, 5.975, 9.86], [3.394, 6.224, 1.018], [7.317, 9.262, 5.954], [6.946, 3.707, 5.369], [8.9, 6.743, 3.321], [1.326, 2.064, 9.36], [3.86, 2.575, 8.409], [5.778, 0.601, 1.18], [7.388, 1.574, 8.553]], "Ti": [[1.833, 2.074, 0.529], [5.071, 6.684, 8.157], [7.428, 2.992, 7.192], [8.204, 7.888, 4.817], [4.797, 2.287, 1.407]]}}, "structure_relaxed_by_dft": {"cubic_cell_side_angstrom": 10.471, "positions_angstrom": {"Al": [[0.567, 8.754, 6.501], [4.298, 10.113, 0.407], [4.832, 3.776, 9.175], [8.288, 0.919, 10.045]], "Hf": [[0.196, 3.09, 5.048], [9.023, 2.805, 2.076], [7.529, 5.018, 3.599], [0.308, 1.245, 7.731], [5.325, 8.578, 5.189], [9.582, 6.898, 1.178], [2.093, 4.656, 2.031], [7.642, 4.426, 10.056], [5.936, 2.144, 4.435], [7.701, 7.799, 9.374], [10.439, 10.327, 2.749], [8.462, 0.454, 5.247], [0.144, 6.04, 4.294], [6.282, 10.365, 7.894], [9.73, 5.702, 7.78], [7.05, 9.711, 2.075], [3.113, 9.535, 8.118]], "Nb": [[3.009, 2.721, 6.784], [0.635, 9.376, 10.246], [2.836, 0.168, 5.086], [4.705, 6.941, 2.132], [2.213, 6.137, 9.563], [3.366, 5.845, 4.953]], "O": [[10.009, 4.952, 5.928], [9.691, 1.574, 3.813], [3.59, 7.622, 8.654], [3.579, 4.417, 6.183], [6.785, 1.293, 6.245], [2.298, 0.788, 7.165], [1.57, 4.462, 4.155], [7.131, 6.439, 5.101], [0.804, 0.484, 1.013], [4.369, 10.091, 4.161], [2.627, 9.581, 10.146], [1.837, 1.887, 4.951], [1.234, 7.448, 10.45], [4.218, 1.797, 5.628], [6.203, 3.975, 8.064], [7.368, 9.842, 9.585], [3.933, 5.244, 8.913], [4.646, 6.823, 6.231], [6.104, 8.22, 8.073], [10.026, 7.68, 5.499], [6.391, 6.157, 9.525], [0.04, 8.679, 1.687], [1.1, 3.111, 7.007], [1.014, 9.194, 8.224], [9.83, 0.432, 9.282], [4.714, 10.423, 9.146], [4.628, 9.824, 6.679], [9.448, 4.163, 3.7], [1.617, 10.064, 3.783], [9.569, 8.386, 9.892], [8.924, 9.453, 3.792], [1.384, 4.787, 10.442], [5.011, 8.647, 1.249], [7.8, 7.984, 1.111], [7.137, 3.082, 2.875], [6.151, 5.851, 2.327], [0.725, 3.009, 1.829], [1.176, 6.217, 7.989], [9.269, 2.121, 6.399], [4.112, 7.5, 3.876], [8.605, 0.539, 1.458], [3.761, 5.206, 3.214], [8.576, 7.233, 7.61], [10.15, 10.268, 6.287], [2.298, 9.032, 6.096], [6.57, 8.419, 3.586], [3.257, 3.387, 0.87], [1.849, 6.775, 5.157], [5.781, 3.482, 0.16], [4.528, 2.58, 3.097], [3.398, 1.033, 1.06], [6.991, 0.608, 3.758], [8.522, 2.65, 0.126], [0.683, 6.081, 2.296], [8.461, 4.834, 1.488], [8.687, 4.002, 8.248], [9.038, 5.977, 9.841], [3.386, 6.248, 0.998], [7.311, 9.253, 5.958], [6.949, 3.686, 5.35], [8.873, 6.724, 3.324], [1.396, 1.972, 9.354], [3.89, 2.558, 8.389], [5.785, 0.613, 1.166], [7.347, 1.585, 8.557]], "Ti": [[1.844, 2.041, 0.552], [5.067, 6.68, 8.148], [7.445, 2.982, 7.181], [8.182, 7.858, 4.808], [4.805, 2.307, 1.399]]}}, "run_times": ["melt and quench on the learned potential PET-MAD-S 1.6 (with VASP's single points, to correct its pressure), 6 runs (97 to 104 atoms): 6,238 to 10,594 s each on 4 vCPUs (AMD EPYC).", "r²SCAN+rVV10 relaxation in VASP, 6 runs (97 to 104 atoms): 543 to 2,341 s each on 16 vCPUs (AMD EPYC, Intel Xeon).", "r²SCAN response to a field in VASP, 4 runs (97 to 104 atoms): 1,676 to 3,125 s each on 16 vCPUs (AMD EPYC).", "r²SCAN+rVV10 force constants in VASP, 4 runs (97 to 104 atoms): 901 to 1,323 s each on 16 vCPUs (AMD EPYC).", "r²SCAN+rVV10 elastic constants in VASP, 6 runs (97 to 104 atoms): 1,138 to 1,976 s each on 16 vCPUs (AMD EPYC).", "HSE06 levels in VASP, 4 runs (97 to 104 atoms): 207 to 356 s each on 16 vCPUs (AMD EPYC).", "r²SCAN optical spectrum in VASP, 4 runs (97 to 104 atoms): 795 to 963 s each on 16 vCPUs (AMD EPYC)."]}